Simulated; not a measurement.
{"material": "amorphous SiO₂/largely crystalline HfO₂ with an oxide layer of 75% Dy and 25% Sr", "family": "dipole layers between amorphous silica and largely crystalline hafnia", "design": {"dopant": "Dy", "codopant": "Sr", "share": 25}, "added_cations_1e14_per_cm2": {"Dy": 5.44, "Sr": 1.81}, "method": "Learned potentials made this structure. NEP89 quenched the two films, and PET-MAD relaxed them, and then, with every mass set to 25 u, melted the middle of the stack at 5000 K, held it at 3200 K for 4.5 ps, cooled it to 1400 K in 9 ps and then to 100 K, and relaxed it. r²SCAN in our DFT code at 500 eV (PAW, Γ point, dipole correction) then relaxed it for up to 12 steps, towards 0.12 eV/Å. Atoms tagged 0 stayed where the potentials put them, and those tagged 2 moved as one body. The undoped stacks' and crystalline oxides' values were calculated beforehand in our DFT code, with the same PAW files. A threshold shift is the vacuum step of a blank, which is the same stack with a layer of HfO₂, less this stack's. The learned potential is poor for open 4f shells, so it melted Y in place of Dy, and only the DFT relaxation tells the two apart. There Dy is trivalent, with its 4f electrons held in the core, so their levels are left out of the gap.", "check_against_measurements": "This method missed its check: for six elements, differences between mean shifts were 0.32 V off, where 0.25 was allowed and predicting no change gives 0.44. That supports a large change's direction, and not its size. The other quantities are unchecked. Measured with Dy alone, in other stacks: about −0.25 V from a 1 nm cap, of which an unknown share reached the interface (Van Elshocht et al., Journal of Vacuum Science and Technology B 27, 209, 2009). Measured with Sr alone, in other stacks: the most negative of five caps of unknown dose (Kirsch et al., Applied Physics Letters, 2008), whose shifts were 0.25 to 0.6 V in size (Sivasubramani et al., VLSI Symposium 2007).", "limits": "There is no silicon channel, gate metal or fixed charge, and the layer was put at the interface by hand. The potentials have no explicit long-range electrostatics. PET-MAD's energies favour large dipoles more than r²SCAN's do, so it probably exaggerates differences between layers. The slab's free faces can set its gap. The melt's height is fixed by an assumed volume for each oxide, which the added thickness mostly repeats.", "note": "This is one small glass. Its step scatters from glass to glass by 0.6 to 1.2 V, depending on the layer, so only the mean of many is a prediction. A state's shares are as our DFT code divides it among the atoms, and another division would give other shares.", "caution": "Some of these results are doubtful; see the notes after them.", "zero_of_the_shifts": "The blank only adds HfO₂ to HfO₂, which should shift nothing, yet its vacuum step lies 0.26 ± 0.05 V from that of the stack with no layer, for an unknown cause. So the zero of these shifts is unsure by about that much, and those from the blank were mostly more negative than the measured ones.", "threshold_shift_of_all_cells_V": {"mean": -0.654, "standard_error": 0.077, "cells": 128, "mean_from_the_stack_with_no_layer": -0.39}, "r2SCAN": {"vacuum_step_hafnia_less_silica_eV": -1.165, "slab_gap_eV": 4.184, "highest_filled_state_shares": {"Si": 0.01, "O": 0.95, "Hf": 0.01, "Dy": 0.03, "Sr": 0.01}, "lowest_empty_state_shares": {"Si": 0.01, "O": 0.47, "Hf": 0.45, "Dy": 0.07, "Sr": 0.0}, "threshold_shift_V": -0.747, "largest_force_left_eV_per_angstrom": 0.132, "dopants": {"Dy": {"effective_coordination_number": 5.39, "oxygen_bond_angstrom": 2.272, "share_of_its_oxygens_on_Si": 0.48, "share_of_its_oxygens_on_Hf": 0.43}, "Sr": {"effective_coordination_number": 6.02, "oxygen_bond_angstrom": 2.538, "share_of_its_oxygens_on_Si": 0.27, "share_of_its_oxygens_on_Hf": 0.55}}, "Si_O_Si_bridges": 42, "oxygens_on_one_Si": 12, "O_O_bonds": 0}, "structure_from_the_learned_potentials": {"cell_angstrom": [10.5, 10.5, 29.0], "elements": "Si Si O O O O Si Si O Si Si Si O O Si O O O O O Si Si Si O Si Si O O Si Si O Si O O O O O Si Si O O O O O O O O O O O Si O Si O O O Si O O O Si O O O O O O O O Si Si O O O O O O O O Hf Hf O Hf Hf O O Hf O O Hf Hf O O O Hf O O O O O O O Hf O O Hf Hf Hf Hf O O Hf Hf O O O Hf Hf O O O O O O Hf O O Hf Hf O O O O Hf O O Hf O O O Hf O Hf O O Dy O O O Sr O O Sr Dy O Dy O O Dy Dy O Dy O", "tags": "0101000101110111110101010110000011101111000110111011010110100001100110101222221122222221122112121212111111122221122122211121221212122111112211111111111111111111111", "positions_angstrom": [[0.085, 1.847, 6.179], [1.189, 8.256, 9.247], [5.733, 1.923, 8.842], [1.589, 2.456, 11.26], [9.48, 2.924, 5.548], [9.494, 8.159, 6.119], [8.336, 3.964, 6.175], [10.012, 9.236, 14.486], [6.788, 7.422, 5.89], [2.999, 3.293, 11.243], [6.864, 2.207, 9.939], [4.522, 1.96, 13.614], [6.843, 3.628, 5.6], [3.334, 7.438, 12.169], [3.598, 8.484, 10.938], [4.518, 6.059, 14.052], [6.1, 5.978, 11.707], [9.499, 9.061, 12.925], [8.656, 5.58, 6.071], [7.224, 9.788, 11.98], [0.212, 9.227, 6.47], [10.46, 2.321, 11.408], [4.4, 2.756, 8.447], [10.052, 2.974, 12.804], [8.275, 7.118, 6.551], [8.906, 7.381, 9.618], [2.067, 8.986, 10.457], [4.267, 8.167, 5.108], [3.259, 9.254, 5.858], [3.869, 7.798, 8.226], [1.657, 8.867, 5.747], [5.261, 3.991, 5.861], [7.502, 0.466, 14.415], [8.393, 6.1, 10.446], [2.069, 5.637, 14.035], [4.216, 2.88, 5.236], [4.557, 9.756, 11.282], [5.794, 0.044, 11.953], [7.206, 9.507, 15.037], [3.587, 3.299, 9.726], [1.594, 2.156, 5.63], [10.28, 0.24, 5.983], [2.362, 7.375, 8.654], [4.513, 7.896, 9.699], [3.33, 1.972, 14.695], [8.092, 7.309, 8.171], [8.214, 1.644, 9.241], [4.011, 2.467, 12.172], [7.034, 3.766, 10.362], [3.715, 9.208, 7.429], [7.344, 5.121, 11.225], [8.822, 8.863, 10.318], [5.203, 6.975, 5.787], [8.023, 4.678, 12.681], [8.313, 3.641, 7.756], [6.054, 9.818, 16.158], [8.833, 9.818, 11.643], [0.012, 2.103, 7.781], [0.025, 7.191, 9.61], [4.516, 6.73, 7.227], [3.172, 1.799, 5.907], [5.078, 5.465, 5.162], [3.427, 1.845, 7.518], [3.045, 4.826, 11.811], [9.968, 3.191, 10.077], [3.462, 0.288, 5.351], [4.916, 3.97, 7.474], [5.804, 2.798, 14.142], [6.381, 1.456, 11.306], [9.313, 2.744, 8.649], [3.258, 5.983, 12.975], [0.502, 9.185, 8.089], [0.229, 0.128, 14.744], [4.261, 4.33, 22.079], [1.784, 2.575, 23.837], [4.593, 6.08, 23.891], [9.843, 2.573, 23.892], [1.784, 6.078, 23.838], [6.496, 8.236, 14.278], [9.062, 6.289, 17.192], [3.15, 9.577, 22.364], [7.033, 9.579, 23.836], [5.738, 7.826, 23.466], [0.487, 4.322, 23.467], [4.261, 0.828, 22.08], [1.733, 7.828, 21.878], [0.486, 7.824, 23.465], [2.557, 7.86, 18.398], [8.006, 0.712, 18.033], [0.489, 0.823, 23.467], [8.401, 9.576, 22.364], [0.293, 0.426, 17.862], [3.343, 6.307, 16.53], [9.513, 0.824, 22.079], [4.129, 2.515, 18.57], [6.983, 7.824, 21.878], [5.651, 9.492, 19.961], [1.784, 9.575, 23.837], [1.37, 2.845, 16.339], [7.035, 6.079, 23.838], [8.134, 2.825, 15.597], [2.89, 9.694, 20.222], [7.236, 4.362, 19.754], [2.859, 0.827, 18.17], [5.33, 0.816, 18.285], [1.193, 7.682, 19.842], [1.518, 4.265, 19.835], [3.15, 6.079, 22.364], [5.736, 0.826, 23.466], [4.592, 9.576, 23.891], [7.031, 2.575, 23.836], [4.14, 9.63, 18.655], [9.322, 9.606, 18.405], [9.844, 6.074, 23.889], [1.733, 4.326, 21.881], [8.323, 4.665, 18.093], [8.4, 2.573, 22.365], [8.401, 6.074, 22.364], [4.59, 2.58, 23.892], [8.153, 9.624, 20.148], [2.906, 2.527, 20.261], [5.094, 7.9, 17.981], [9.511, 4.322, 22.08], [8.157, 2.543, 20.242], [3.15, 2.579, 22.364], [6.983, 0.826, 21.88], [8.239, 6.08, 15.458], [5.736, 4.328, 23.467], [1.524, 7.432, 16.428], [6.981, 4.328, 21.881], [8.062, 6.178, 20.326], [1.733, 0.829, 21.879], [9.512, 7.825, 22.077], [6.77, 7.728, 19.684], [0.367, 5.89, 19.569], [2.866, 6.136, 20.269], [6.885, 0.879, 19.719], [2.964, 4.348, 18.343], [4.262, 7.828, 22.077], [9.843, 9.574, 23.891], [1.399, 0.796, 19.657], [0.465, 2.627, 19.55], [3.906, 6.222, 18.526], [5.714, 5.85, 19.371], [5.779, 2.885, 19.596], [4.684, 8.053, 15.663], [5.084, 0.431, 13.369], [2.863, 9.091, 16.056], [8.719, 9.049, 15.545], [10.198, 5.263, 14.025], [0.255, 9.505, 19.941], [9.622, 0.792, 11.463], [9.679, 2.645, 17.411], [2.925, 4.103, 15.77], [0.392, 5.708, 16.484], [1.837, 0.777, 15.975], [8.003, 7.889, 18.122], [4.74, 3.137, 16.8], [8.025, 2.428, 13.56], [6.417, 1.664, 16.204], [0.446, 7.947, 14.813], [6.659, 6.073, 13.802], [0.042, 7.977, 17.766]]}, "structure_after_r2SCAN": {"cell_angstrom": [10.5, 10.5, 29.0], "elements": "Si Si O O O O Si Si O Si Si Si O O Si O O O O O Si Si Si O Si Si O O Si Si O Si O O O O O Si Si O O O O O O O O O O O Si O Si O O O Si O O O Si O O O O O O O O Si Si O O O O O O O O Hf Hf O Hf Hf O O Hf O O Hf Hf O O O Hf O O O O O O O Hf O O Hf Hf Hf Hf O O Hf Hf O O O Hf Hf O O O O O O Hf O O Hf Hf O O O O Hf O O Hf O O O Hf O Hf O O Dy O O O Sr O O Sr Dy O Dy O O Dy Dy O Dy O", "tags": "0101000101110111110101010110000011101111000110111011010110100001100110101222221122222221122112121212111111122221122122211121221212122111112211111111111111111111111", "positions_angstrom": [[0.085, 1.847, 6.179], [1.194, 8.267, 9.246], [5.733, 1.923, 8.842], [1.556, 2.398, 11.187], [9.48, 2.924, 5.548], [9.494, 8.159, 6.119], [8.336, 3.964, 6.175], [9.991, 9.755, 14.35], [6.788, 7.422, 5.89], [2.898, 3.331, 11.159], [6.84, 2.284, 9.954], [4.459, 2.131, 13.567], [6.843, 3.628, 5.6], [3.38, 7.483, 12.131], [3.605, 8.546, 10.91], [4.32, 5.659, 13.854], [6.053, 6.128, 11.677], [9.497, 9.279, 12.861], [8.656, 5.58, 6.071], [7.152, 9.829, 11.855], [0.212, 9.227, 6.47], [10.432, 2.391, 11.341], [4.4, 2.756, 8.447], [10.022, 3.126, 12.682], [8.275, 7.118, 6.551], [8.904, 7.428, 9.615], [2.071, 9.021, 10.435], [4.267, 8.167, 5.108], [3.259, 9.254, 5.858], [3.869, 7.798, 8.226], [1.657, 8.867, 5.747], [5.261, 3.991, 5.861], [7.529, 0.622, 14.104], [8.374, 6.175, 10.463], [1.846, 5.901, 13.838], [4.216, 2.88, 5.236], [4.518, 9.837, 11.288], [5.751, 0.139, 11.964], [7.216, 9.783, 14.915], [3.557, 3.322, 9.681], [1.594, 2.156, 5.63], [10.28, 0.24, 5.983], [2.362, 7.375, 8.654], [4.524, 7.954, 9.684], [3.336, 2.275, 14.706], [8.092, 7.309, 8.171], [8.19, 1.694, 9.274], [3.94, 2.6, 12.127], [7.018, 3.839, 10.413], [3.715, 9.208, 7.429], [7.301, 5.245, 11.245], [8.825, 8.936, 10.267], [5.203, 6.975, 5.787], [7.919, 4.844, 12.727], [8.313, 3.641, 7.756], [6.15, 10.302, 16.048], [8.773, 9.93, 11.558], [0.012, 2.103, 7.781], [0.021, 7.221, 9.631], [4.516, 6.73, 7.227], [3.172, 1.799, 5.907], [5.078, 5.465, 5.162], [3.427, 1.845, 7.518], [2.785, 4.884, 11.631], [9.975, 3.279, 10.021], [3.462, 0.288, 5.351], [4.916, 3.97, 7.474], [5.792, 2.918, 14.01], [6.346, 1.56, 11.34], [9.313, 2.744, 8.649], [3.091, 5.998, 12.807], [0.502, 9.185, 8.089], [-0.044, 0.759, 14.55], [4.033, 5.025, 21.893], [1.556, 3.269, 23.651], [4.365, 6.774, 23.705], [9.615, 3.267, 23.705], [1.556, 6.772, 23.652], [6.396, 8.478, 14.304], [8.878, 6.955, 17.031], [2.922, 10.271, 22.178], [6.805, 10.273, 23.649], [5.51, 8.52, 23.279], [0.258, 5.016, 23.28], [4.032, 1.522, 21.894], [1.505, 8.522, 21.692], [0.258, 8.518, 23.279], [2.387, 8.431, 18.263], [7.81, 1.38, 17.882], [0.261, 1.517, 23.281], [8.173, 10.27, 22.178], [0.092, 1.1, 17.697], [3.257, 7.009, 16.273], [9.285, 1.519, 21.893], [3.975, 3.197, 18.366], [6.755, 8.518, 21.692], [5.415, 10.185, 19.726], [1.556, 10.27, 23.651], [1.108, 3.544, 15.883], [6.807, 6.773, 23.652], [8.101, 3.182, 15.368], [2.626, 10.366, 19.995], [7.05, 5.03, 19.586], [2.617, 1.621, 18.02], [5.112, 1.467, 18.04], [0.98, 8.398, 19.678], [1.366, 4.966, 19.646], [2.921, 6.774, 22.178], [5.508, 1.52, 23.28], [4.364, 10.27, 23.705], [6.803, 3.27, 23.65], [3.841, 10.324, 18.383], [9.12, 10.272, 18.265], [9.616, 6.768, 23.703], [1.505, 5.021, 21.695], [8.173, 5.329, 17.944], [8.172, 3.268, 22.179], [8.172, 6.768, 22.178], [4.362, 3.274, 23.706], [7.919, 10.275, 19.974], [2.74, 3.272, 20.082], [4.926, 8.547, 17.838], [9.283, 5.016, 21.894], [7.963, 3.217, 20.058], [2.922, 3.273, 22.178], [6.755, 1.52, 21.694], [8.132, 6.45, 15.342], [5.507, 5.022, 23.281], [1.39, 8.013, 16.395], [6.752, 5.022, 21.695], [7.84, 6.866, 20.142], [1.505, 1.523, 21.693], [9.283, 8.519, 21.891], [6.547, 8.433, 19.488], [0.196, 6.59, 19.446], [2.726, 6.748, 20.085], [6.636, 1.532, 19.535], [2.777, 5.009, 18.066], [4.034, 8.522, 21.891], [9.615, 10.268, 23.704], [1.185, 1.501, 19.498], [0.295, 3.339, 19.364], [3.76, 6.845, 18.34], [5.532, 6.477, 19.175], [5.592, 3.505, 19.448], [4.575, 8.82, 15.604], [4.962, 0.549, 13.361], [2.96, 10.002, 16.324], [8.743, 9.338, 15.43], [10.098, 5.102, 14.204], [0.015, 10.217, 19.806], [9.549, 0.911, 11.386], [9.471, 3.295, 17.303], [2.919, 4.699, 15.553], [0.255, 6.392, 16.418], [1.576, 1.425, 15.831], [7.819, 8.554, 17.947], [4.728, 3.824, 16.641], [7.981, 2.585, 13.352], [6.323, 2.144, 16.073], [0.729, 8.785, 14.75], [6.459, 6.202, 13.798], [-0.108, 8.663, 17.675]]}, "notes_on_the_results": {"known_limit": "Where our DFT code holds a lanthanide's 4f shell in the core, it uses pslibrary's PAW files with an added f projector. That projector was set by agreement with VASP, so a repeat in VASP isn't wholly independent. "}, "run_times": ["melt and quench of 2 cells with the learned potential PET-MAD, 64 runs (163 atoms): 3,008 to 5,317 s each on 4 vCPUs (AMD EPYC, Intel Xeon).", "r²SCAN relaxation in our DFT code, 128 runs (163 atoms): 132 to 800 s each on 16 vCPUs (AMD EPYC, Intel Xeon).", "HSE06 single point in our DFT code, 4 runs (163 atoms): 485 to 1,202 s each on 16 vCPUs (AMD EPYC, Intel Xeon)."]}